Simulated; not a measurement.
{"material": "amorphous SiO₂/largely crystalline HfO₂ with an oxide layer of 50% Mo and 50% P", "family": "dipole layers between amorphous silica and largely crystalline hafnia", "design": {"dopant": "Mo", "codopant": "P", "share": 50}, "added_cations_1e14_per_cm2": {"Mo": 3.63, "P": 3.63}, "method": "Learned potentials made this structure. NEP89 quenched the two films, and PET-MAD relaxed them, and then, with every mass set to 25 u, melted the middle of the stack at 5000 K, held it at 3200 K for 4.5 ps, cooled it to 1400 K in 9 ps and then to 100 K, and relaxed it. r²SCAN at 500 eV (PAW, Γ point, dipole correction) then relaxed it for up to 12 steps, towards 0.12 eV/Å. Atoms tagged 0 stayed where the potentials put them, and those tagged 2 moved as one body. The undoped stacks' and crystalline oxides' values were calculated beforehand in the DFT code, with the same PAW files. A threshold shift is the vacuum step of a blank, which is the same stack with a layer of HfO₂, less this stack's. In trials with P alone, no chain of bonds joined the silica to the hafnia in 3 of 16 cells. The shift of such a cell is that of two separate faces with the oxide between them, and not of a bonded gate stack.", "check_against_measurements": "This method missed its check: for six elements, differences between mean shifts were 0.32 V off, where 0.25 was allowed and predicting no change gives 0.44. That supports a large change's direction, and not its size. The other quantities are unchecked. No measured shift was compared for Mo. No measured shift was compared for P.", "limits": "There is no silicon channel, gate metal or fixed charge, and the layer was put at the interface by hand. The potentials have no explicit long-range electrostatics. PET-MAD's energies favour large dipoles more than r²SCAN's do, so it probably exaggerates differences between layers. The slab's free faces can set its gap. The melt's height is fixed by an assumed volume for each oxide, which the added thickness mostly repeats.", "note": "This is one small glass. Its step scatters from glass to glass by 0.6 to 1.2 V, depending on the layer, so only the mean of many is a prediction. A state's shares are as the DFT code divides it among the atoms, and another division would give other shares.", "zero_of_the_shifts": "The blank only adds HfO₂ to HfO₂, which should shift nothing, yet its vacuum step lies 0.26 ± 0.05 V from that of the stack with no layer, for an unknown cause. So the zero of these shifts is unsure by about that much, and those from the blank were mostly more negative than the measured ones.", "threshold_shift_of_all_cells_V": {"mean": -0.335, "standard_error": 0.084, "cells": 124, "mean_from_the_stack_with_no_layer": -0.061}, "r2SCAN": {"vacuum_step_hafnia_less_silica_eV": -1.583, "slab_gap_eV": 2.7, "highest_filled_state_shares": {"O": 0.96, "Si": 0.0, "Hf": 0.04, "Mo": 0.0, "P": 0.0}, "lowest_empty_state_shares": {"O": 0.38, "Si": 0.0, "Hf": 0.02, "Mo": 0.58, "P": 0.01}, "threshold_shift_V": -0.057, "largest_force_left_eV_per_angstrom": 0.343, "dopants": {"Mo": {"effective_coordination_number": 3.58, "oxygen_bond_angstrom": 1.768, "share_of_its_oxygens_on_Si": 0.0, "share_of_its_oxygens_on_Hf": 0.24}, "P": {"effective_coordination_number": 3.88, "oxygen_bond_angstrom": 1.535, "share_of_its_oxygens_on_Si": 0.13, "share_of_its_oxygens_on_Hf": 0.33}}, "Si_O_Si_bridges": 47, "oxygens_on_one_Si": 2, "O_O_bonds": 0}, "HSE06_on_that_structure": {"vacuum_step_hafnia_less_silica_eV": -1.663, "slab_gap_eV": 3.784}, "structure_from_the_learned_potentials": {"cell_angstrom": [10.5, 10.5, 31.0], "elements": "O O Si O Si O Si O O O O Si O Si O O Si O O O O O O Si O O O O Si O O O Si Si Si O O Si O O Si O Si O O Si Si O O Si O Si Si O Si Si O O O O O O O O O O O Si O O Si Si O O Hf Hf O O O Hf Hf O O O O Hf Hf O Hf O Hf Hf O O O O O O O Hf Hf O O O O O O O O O Hf Hf O O O Hf Hf O O Hf O Hf O O O O Hf O Hf Hf O Hf Hf O O O O O Hf O Hf O O O Mo O O O O O Mo O O P O P O O O P O O O Mo O Mo O O O P O O O O", "tags": "000011001110110101010000001100001000010110110011101011110100011001001010111221221112122122212111212211112111122112121222212221112221122212121221111111111111111111111111111111", "positions_angstrom": [[2.664, 7.051, 7.676], [5.564, 3.476, 8.147], [6.219, 0.589, 7.177], [2.446, 10.055, 9.087], [4.216, 4.256, 11.984], [5.532, 8.494, 11.633], [6.163, 3.412, 6.647], [1.375, 8.033, 5.643], [7.249, 10.262, 10.738], [6.613, 6.606, 10.23], [10.351, 8.108, 12.193], [8.824, 4.387, 7.465], [4.839, 5.764, 11.993], [6.289, 2.239, 12.134], [7.292, 1.156, 8.289], [0.499, 5.512, 11.493], [5.41, 6.345, 6.153], [4.048, 7.193, 9.956], [6.736, 7.254, 5.844], [0.444, 9.99, 10.529], [0.376, 8.959, 7.894], [8.032, 5.595, 8.145], [9.531, 3.603, 8.705], [0.558, 3.048, 8.727], [3.46, 4.846, 8.726], [6.916, 9.828, 6.443], [6.576, 9.652, 13.596], [6.612, 2.338, 10.531], [0.179, 8.973, 6.296], [4.008, 6.889, 5.459], [3.392, 2.081, 8.747], [5.607, 4.732, 5.829], [1.073, 3.987, 11.62], [7.649, 8.38, 6.635], [3.836, 6.4, 8.603], [9.908, 4.815, 6.324], [5.872, 1.86, 6.18], [0.325, 9.679, 12.118], [5.21, 6.528, 7.752], [1.192, 7.63, 9.969], [9.331, 1.826, 12.088], [7.77, 8.082, 8.245], [5.242, 7.014, 11.026], [9.184, 6.874, 10.17], [9.162, 8.438, 5.997], [3.307, 0.58, 8.125], [7.876, 6.793, 9.229], [9.895, 0.392, 12.684], [10.436, 3.021, 12.351], [0.934, 4.253, 6.219], [2.588, 4.144, 12.269], [4.21, 3.451, 9.011], [7.576, 1.191, 9.905], [5.435, 0.821, 12.202], [1.137, 9.132, 9.32], [6.206, 9.908, 11.946], [0.987, 2.714, 5.597], [4.416, 3.525, 10.579], [1.383, 4.032, 7.748], [1.86, 5.415, 5.585], [4.829, 0.07, 7.873], [1.215, 3.221, 10.183], [9.062, 1.592, 10.47], [2.594, 0.757, 6.67], [7.766, 3.491, 6.665], [7.833, 2.125, 12.757], [0.278, 0.039, 5.79], [2.464, 6.873, 6.056], [2.61, 5.985, 16.403], [0.528, 1.597, 7.979], [0.079, 6.996, 10.985], [1.073, 1.298, 6.449], [8.679, 4.025, 17.708], [10.317, 5.192, 19.977], [8.717, 5.169, 21.36], [2.326, 8.686, 25.12], [0.855, 8.689, 23.727], [4.508, 8.286, 19.631], [8.826, 8.697, 23.519], [2.328, 1.684, 25.119], [8.345, 8.791, 21.38], [9.921, 10.461, 21.873], [7.487, 6.89, 21.601], [1.18, 10.437, 25.541], [4.558, 2.066, 19.815], [2.327, 5.182, 25.117], [10.243, 3.435, 24.004], [0.593, 8.942, 16.312], [7.58, 5.187, 25.104], [3.625, 6.935, 25.49], [4.99, 6.936, 24.014], [3.502, 1.792, 21.36], [3.623, 10.435, 25.495], [4.249, 10.426, 21.796], [3.631, 2.487, 17.041], [7.474, 5.624, 15.849], [8.826, 1.686, 23.522], [9.983, 3.407, 21.839], [0.858, 5.185, 23.721], [4.987, 10.436, 24.017], [3.54, 5.189, 21.464], [9.752, 8.717, 19.888], [7.363, 10.458, 21.697], [2.29, 3.743, 21.017], [3.572, 8.69, 23.534], [4.787, 5.171, 19.896], [9.98, 6.93, 21.879], [1.709, 1.405, 20.579], [4.76, 3.459, 21.923], [6.102, 8.687, 23.721], [4.991, 3.435, 24.014], [0.592, 3.22, 20.105], [7.382, 5.235, 19.627], [6.104, 1.684, 23.727], [1.362, 7.316, 18.291], [10.245, 6.936, 24.003], [3.522, 8.603, 21.351], [8.877, 6.939, 25.472], [6.434, 10.434, 25.539], [7.579, 8.688, 25.106], [8.83, 5.188, 23.519], [6.086, 6.828, 20.152], [1.18, 3.436, 25.541], [8.875, 10.439, 25.482], [3.576, 1.683, 23.533], [6.171, 2.97, 17.926], [0.419, 10.439, 20.055], [1.739, 9.041, 20.636], [7.581, 1.685, 25.11], [10.242, 10.439, 24.007], [3.624, 3.432, 25.49], [5.639, 8.847, 18.021], [8.414, 1.6, 21.44], [6.104, 5.187, 23.72], [6.435, 3.44, 25.535], [1.182, 6.934, 25.535], [4.795, 6.959, 21.878], [8.874, 3.438, 25.475], [0.602, 7.158, 20.169], [3.576, 5.182, 23.534], [5.949, 3.457, 20.022], [0.858, 1.687, 23.725], [6.436, 6.938, 25.534], [2.215, 0.272, 15.929], [3.516, 1.581, 15.645], [6.012, 0.349, 17.885], [7.443, 3.456, 21.476], [9.043, 6.858, 17.668], [9.925, 3.422, 15.442], [7.01, 8.602, 19.637], [9.685, 2.73, 16.939], [5.219, 0.745, 15.111], [8.115, 1.494, 17.238], [5.457, 9.767, 14.67], [6.2, 6.858, 17.95], [0.841, 10.391, 16.657], [1.729, 9.764, 13.044], [9.741, 1.659, 19.861], [1.092, 0.057, 18.146], [2.737, 8.609, 13.464], [3.659, 8.478, 17.2], [5.829, 8.919, 15.846], [0.624, 3.031, 17.978], [7.76, 5.772, 17.502], [2.957, 2.619, 14.46], [2.212, 7.579, 16.72], [7.21, 1.686, 19.633], [2.29, 6.702, 21.17], [5.335, 3.359, 12.834], [6.858, 1.615, 18.121], [3.028, 7.727, 12.342], [10.32, 0.901, 16.179], [2.27, 7.96, 14.744], [4.08, 9.438, 13.958]]}, "structure_after_r2SCAN": {"cell_angstrom": [10.5, 10.5, 31.0], "elements": "O O Si O Si O Si O O O O Si O Si O O Si O O O O O O Si O O O O Si O O O Si Si Si O O Si O O Si O Si O O Si Si O O Si O Si Si O Si Si O O O O O O O O O O O Si O O Si Si O O Hf Hf O O O Hf Hf O O O O Hf Hf O Hf O Hf Hf O O O O O O O Hf Hf O O O O O O O O O Hf Hf O O O Hf Hf O O Hf O Hf O O O O Hf O Hf Hf O Hf Hf O O O O O Hf O Hf O O O Mo O O O O O Mo O O P O P O O O P O O O Mo O Mo O O O P O O O O", "tags": "000011001110110101010000001100001000010110110011101011110100011001001010111221221112122122212111212211112111122112121222212221112221122212121221111111111111111111111111111111", "positions_angstrom": [[2.664, 7.051, 7.676], [5.564, 3.476, 8.147], [6.219, 0.589, 7.177], [2.446, 10.055, 9.087], [4.198, 4.25, 11.988], [5.499, 8.484, 11.627], [6.163, 3.412, 6.647], [1.375, 8.033, 5.643], [7.226, 10.252, 10.756], [6.608, 6.604, 10.225], [10.291, 8.096, 12.168], [8.824, 4.387, 7.465], [4.843, 5.749, 11.99], [6.265, 2.229, 12.142], [7.292, 1.156, 8.289], [0.488, 5.504, 11.48], [5.41, 6.345, 6.153], [4.04, 7.19, 9.955], [6.736, 7.254, 5.844], [0.409, 9.992, 10.508], [0.376, 8.959, 7.894], [8.032, 5.595, 8.145], [9.531, 3.603, 8.705], [0.558, 3.048, 8.727], [3.46, 4.846, 8.726], [6.916, 9.828, 6.443], [6.479, 9.574, 13.621], [6.575, 2.312, 10.537], [0.179, 8.973, 6.296], [4.008, 6.889, 5.459], [3.392, 2.081, 8.747], [5.607, 4.732, 5.829], [1.062, 3.98, 11.622], [7.649, 8.38, 6.635], [3.836, 6.4, 8.603], [9.908, 4.815, 6.324], [5.872, 1.86, 6.18], [0.26, 9.667, 12.09], [5.21, 6.528, 7.752], [1.18, 7.634, 9.97], [9.304, 1.828, 12.088], [7.77, 8.082, 8.245], [5.234, 7.0, 11.021], [9.176, 6.853, 10.152], [9.162, 8.438, 5.997], [3.307, 0.58, 8.125], [7.867, 6.789, 9.222], [9.843, 0.381, 12.669], [10.417, 3.014, 12.348], [0.934, 4.253, 6.219], [2.574, 4.154, 12.284], [4.21, 3.451, 9.011], [7.555, 1.178, 9.912], [5.422, 0.805, 12.227], [1.132, 9.135, 9.317], [6.175, 9.888, 11.957], [0.987, 2.714, 5.597], [4.398, 3.522, 10.582], [1.383, 4.032, 7.748], [1.86, 5.415, 5.585], [4.829, 0.07, 7.873], [1.21, 3.215, 10.187], [9.034, 1.596, 10.472], [2.594, 0.757, 6.67], [7.766, 3.491, 6.665], [7.809, 2.129, 12.757], [0.278, 0.039, 5.79], [2.464, 6.873, 6.056], [1.917, 5.812, 16.192], [0.528, 1.597, 7.979], [0.06, 6.984, 10.97], [1.073, 1.298, 6.449], [8.231, 3.786, 17.751], [9.803, 4.988, 19.943], [8.196, 4.956, 21.308], [1.752, 8.472, 25.075], [0.282, 8.475, 23.682], [4.051, 8.109, 19.602], [8.253, 8.483, 23.474], [1.754, 1.47, 25.074], [7.849, 8.566, 21.318], [9.391, 10.24, 21.817], [6.958, 6.662, 21.565], [0.607, 10.223, 25.496], [4.02, 1.853, 19.741], [1.753, 4.968, 25.072], [9.67, 3.221, 23.959], [0.369, 8.86, 16.231], [7.007, 4.974, 25.059], [3.051, 6.721, 25.445], [4.416, 6.723, 23.969], [2.986, 1.574, 21.313], [3.05, 10.221, 25.45], [3.731, 10.217, 21.764], [3.373, 2.813, 16.08], [6.846, 5.168, 15.856], [8.253, 1.473, 23.477], [9.442, 3.19, 21.794], [0.285, 4.971, 23.676], [4.414, 10.222, 23.972], [3.028, 4.977, 21.415], [9.266, 8.505, 19.808], [6.857, 10.237, 21.626], [1.791, 3.537, 20.95], [2.999, 8.476, 23.489], [4.285, 4.953, 19.849], [9.451, 6.739, 21.817], [1.162, 1.2, 20.627], [4.237, 3.237, 21.87], [5.529, 8.474, 23.676], [4.417, 3.222, 23.969], [0.087, 3.007, 20.082], [6.883, 5.02, 19.574], [5.531, 1.471, 23.682], [0.96, 7.162, 18.252], [9.672, 6.723, 23.958], [3.02, 8.394, 21.299], [8.304, 6.726, 25.427], [5.86, 10.22, 25.494], [7.006, 8.474, 25.061], [8.257, 4.974, 23.474], [5.574, 6.616, 20.11], [0.606, 3.223, 25.496], [8.302, 10.225, 25.438], [3.003, 1.469, 23.488], [5.696, 2.745, 17.855], [-0.072, 10.223, 20.021], [1.215, 8.829, 20.661], [7.008, 1.471, 25.065], [9.668, 10.225, 23.962], [3.051, 3.218, 25.445], [5.211, 8.632, 17.975], [7.902, 1.38, 21.378], [5.531, 4.974, 23.675], [5.862, 3.226, 25.49], [0.609, 6.72, 25.49], [4.27, 6.741, 21.832], [8.301, 3.224, 25.43], [0.11, 6.948, 20.108], [3.003, 4.968, 23.489], [5.426, 3.232, 19.966], [0.285, 1.474, 23.68], [5.862, 6.724, 25.489], [2.009, 0.248, 16.043], [3.289, 1.387, 15.212], [5.565, 0.142, 17.842], [6.912, 3.239, 21.424], [8.547, 6.562, 17.428], [9.478, 3.23, 15.459], [6.554, 8.369, 19.601], [9.269, 2.53, 16.956], [5.118, 0.666, 15.113], [7.685, 1.281, 17.2], [5.333, 9.686, 14.663], [5.745, 6.645, 17.912], [0.624, 10.296, 16.673], [1.652, 9.719, 13.009], [9.246, 1.435, 19.789], [0.808, -0.159, 18.179], [2.631, 8.55, 13.442], [3.34, 8.114, 17.144], [5.601, 8.783, 15.823], [0.218, 2.856, 17.99], [7.248, 5.484, 17.456], [2.713, 1.81, 13.699], [1.783, 7.413, 16.653], [6.727, 1.491, 19.577], [1.79, 6.483, 21.086], [5.295, 3.336, 12.846], [6.41, 1.406, 18.059], [2.995, 7.678, 12.335], [10.042, 0.749, 16.222], [2.136, 7.917, 14.708], [3.931, 9.453, 13.955]]}, "run_times": ["melt and quench of 2 cells with the learned potential PET-MAD, 64 runs (174 atoms): 2,265 to 5,448 s each on 4 vCPUs (AMD EPYC, Intel Xeon).", "r²SCAN relaxation, 127 runs (174 atoms): 117 to 1,138 s each on 16 vCPUs (AMD EPYC, Intel Xeon).", "HSE06 single point, 4 runs (174 atoms): 547 to 857 s each on 16 vCPUs (AMD EPYC)."]}